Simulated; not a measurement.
{"formula": "Cs2RbMn3Cl9", "space_group": "R-3m", "property": "magnetocrystalline anisotropy and orbital moments", "method": {"name": "r²SCAN with spin–orbit coupling, in the projected form, by second variation", "program": "dft", "known_error": "On insulators with first-row d³ or high-spin d⁵ ions in our tests, it missed the measured anisotropy by up to 0.35 meV per magnetic atom. On eight of those in the DFT code, second variation missed by up to 0.13 meV, which was half of that crystal's measured value, and gave the wrong sign for one with a tiny anisotropy. r²SCAN has no unique form for spins that can tilt. On 60 random magnets with small cells, in the DFT code but with older PAW data and coarser k-meshes, the spin–orbit part in its multicollinear form, which we trust less, differed from the projected form's by a median of 21%, and had the other sign for 6. In the projected form, second variation came within 10% of self-consistent runs for 56 of the 58 of those that had both."}, "notes": ["In the calculated order, spins are opposed in all of the Mn1–Mn2 pairs at 3.12 Å. An element's sites are numbered as they come in the structure. The real crystal's pattern can be another.", "The anisotropy is for 0 K, and includes the dipolar energy. We haven't tested the orbital moments against measurements.", "The remaining notes are on the crystal's structure and ground state.", "In our tests on five chlorides and bromides, the gap in r²SCAN with a U was up to 1.5 eV too narrow.", "r²SCAN+U+rVV10 can choose the wrong magnetic order, or give one to a crystal that really has none."], "caution": "Some of these results are doubtful; see the notes after them.", "structure": {"cell": {"a": 7.182, "c": 27.098}, "sites": [["Cs", "6c", 0, 0, 0.22], ["Rb", "3a", 0, 0, 0], ["Mn", "3b", 0, 0, 0.5], ["Mn", "6c", 0, 0, 0.3849], ["Cl", "9e", 0.5, 0, 0], ["Cl", "18h", 0.1612, 0.8388, 0.5572]], "relaxed_in": "r²SCAN+U+rVV10 (U = 1.7 eV on Mn)", "starting_structure": "a calculated one, made by putting other elements into a structure from the Materials Project or the Crystallography Open Database and relaxing it with the learned potential PET-OMat"}, "values": {"anisotropy_constant_MJ_per_m3": -0.1, "anisotropy_energy_meV_per_magnetic_atom": -0.086, "easy_plane_at_right_angles_to": "c", "direction_is_clear_of_the_known_error": false, "orbital_moments_μB": {"spins along c": {"Mn1": 0.005, "Mn2": 0.005}, "spins along a": {"Mn1": 0.005, "Mn2": 0.005}}}, "ground_state": {"method": "r²SCAN+U+rVV10", "program": "dft", "energy_above_hull_meV_per_atom": 2, "magnetic_order": "antiferromagnetic"}, "notes_on_the_results": {"notes": ["Spin–orbit coupling is added to the collinear state by second variation. In r²SCAN the spin moments within atomic spheres are Mn1 ±4.43, Mn2 ±4.39 μB. This calculation leaves out the U, so its moments and gap differ from the ground state's. Without spin–orbit coupling, and on a rough k-mesh, the gap is about 3.5 eV.", "The spins come out lying in the plane at right angles to c. Along c they cost 0.086 meV per magnetic atom more, so K = −0.102 MJ/m³. In our tests on insulators semilocal functionals have missed by as much as this K, so which direction is easiest is in some doubt.", "In meV per magnetic atom, the energy along a less that along c is made of −0.016 from spin–orbit coupling in second variation and −0.070 from the dipolar fields between the atoms (without a sample's shape). Half the change in each element's spin–orbit energy is Cs +0.000, Rb +0.000, Mn −0.014, Cl −0.002. That splits what two elements cause together equally between them, and would add up to the first part if second order were exact.", "Orbital moments are means over a site's atoms, projected on orthogonalised (Löwdin) atomic orbitals, in second variation, and positive where parallel to the atom's spin.", "The dipolar part is summed over the spin density of the run without spin–orbit coupling. It leaves out each atom's field on itself, taking an atom to be all the points that lie nearest to it. With touching spheres as the atoms, it would be −0.071 meV per magnetic atom, in place of −0.070.", "In its projected form, r²SCAN sees the spin density only along the direction that is being tested, so a tilt of the spins away from that direction has no exchange field.", "The finest k-mesh has 128 points, with a smearing of 0.05 eV. The directions are compared by their free energies at that smearing. The PAW data and the cutoff, of 528 eV, are the defaults of the DFT code."]}, "run_times": {"this_property": ["r²SCAN single point (30 atoms, 16 k-points, spin-polarised): 8 s on 8 vCPUs (Intel Xeon).", "NumPy and SciPy, dipolar sum over the spin density: 13 s on 8 vCPUs (Intel Xeon).", "r²SCAN single point with force-theorem magnetic anisotropy, continued from the converged state, 2 runs (30 atoms, 16 k-points, spin-polarised): 32 s and 73 s (128-point k-mesh for the non-self-consistent bands) on 8 vCPUs (Intel Xeon).", "Together these used 17 vCPU-minutes."]}}